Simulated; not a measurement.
{"formula": "Pd0.75Ir0.25Si", "space_group": "Pnma", "property": "random alloy", "of": {"alloy": "Pd1-xIrxSi", "x": 0.25}, "method": {"name": "r²SCAN on a special quasirandom cell of 64 atoms, at 0 K and without the entropy of mixing", "program": "The DFT code, and icet 4.0 for the arrangement", "known_error": "We have no test on such alloys, and in our tests on eight alloys of two metals, the mixing energy missed the measured or fitted one by 17 meV per atom on average, and by 48 in Cu–Au."}, "notes": ["Neither end member was found to have moments, and the cell was calculated without spin.", "The formation energy is relative to fcc Pd (ferromagnetic in r²SCAN, unlike the real metal; the moments lower that metal by about 10 meV per Pd atom), fcc Ir and diamond Si."], "values": {"mixing_energy_meV_per_atom": -30.8, "interaction_parameter_eV_per_shared_site": -0.328, "formation_energy_eV_per_atom": -0.596, "density_g_per_cm3": 8.88, "volume_Å3_per_atom": 14.59, "volume_above_vegards_law_percent": -0.1}, "structure": {"cell": {"a": 5.554, "b": 3.433, "c": 6.122}, "sites": [[{"Pd": 0.75, "Ir": 0.25}, "4c", 0.0017, 0.25, 0.1943], ["Si", "4c", 0.179, 0.25, 0.5732]], "relaxed_in": "r²SCAN", "starting_structure": "one between the relaxed PdSi and IrSi, both begun in the structure of PdSi, which is a measured one from the Crystallography Open Database"}, "ground_state": {"method": "r²SCAN", "program": "dft", "energy_above_hull_meV_per_atom": 10}, "notes_on_the_results": {"notes": ["Among measured and predicted phases the hull is of Pd2Si (P-62m), Ir3Si5 (P2_1/c) and Si, and lies 41 meV per atom below the end members in this structure, from which the mixing energy is taken.", "The mixing energy takes the end members on the cell's own k-points, and would be −29.9 meV per atom with them on their usual meshes. In our tests on small cells of metals, the k-points left errors of up to 4 meV per atom in the mixing energy.", "The structure is the supercell's average, in PdSi's symmetry, and the atoms lie up to 0.13 Å from its sites. A learned potential took the relaxation's first steps, and DFT finished it."]}, "run_times": {"this_property": ["r²SCAN single point, 5 runs (8 atoms): from 6 s (280 k-points, light settings) to 14 s (90 k-points, spin-polarised) on 4 vCPUs, summing to 52 s.", "r²SCAN relaxation (8 atoms, 320 k-points, 6 steps): 20 s on 4 vCPUs (Intel Xeon Platinum 8488C).", "r²SCAN single point with band energies (8 atoms, 400 k-points, bands at 315 k-points): 14 s on 4 vCPUs (Intel Xeon 6975P-C).", "The learned potential PET-MAD, first guess at the structure, which DFT may not use (8 atoms): 11 s on 4 vCPUs (AMD EPYC).", "r²SCAN single point, 7 runs (8 atoms): from 8 s (320 k-points, light settings) to 41 s (960 k-points) on 4 vCPUs (AMD EPYC), summing to 2.3 min.", "r²SCAN single point (64 atoms, 120 k-points): 3.3 min on 16 vCPUs (AMD EPYC).", "r²SCAN relaxation, 2 runs: 12 s (8 atoms, 320 k-points, 9 steps) and 4.0 min (64 atoms, 4×4×4 k-mesh, 5 steps) on 16 vCPUs (AMD EPYC).", "r²SCAN single point with band energies (8 atoms, 400 k-points, bands at 325 k-points): 9 s on 16 vCPUs (AMD EPYC).", "The learned potential PET-MAD, relaxations of the shaken end members, with the choice of their supercell (64 atoms): 52 s on 4 vCPUs (AMD EPYC).", "icet and the learned potential PET-MAD, search for a special quasirandom structure, and its relaxation to start DFT from (64 atoms): 71 s on 4 vCPUs (AMD EPYC).", "Together these used 2.4 vCPU-hours.", "Its runs, timed or not, include those on its pure end members."]}}